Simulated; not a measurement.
{"formula": "Y8GeSe3S3", "space_group": "R-3m", "property": "orbital make-up of the electronic states", "method": {"name": "r²SCAN, with Löwdin's projections of the states", "program": "our DFT code", "known_error": "In our tests on 61 crystals, our DFT code and VASP agreed within 0.05 eV on a centre and 1 point on a share nine times in ten, but another choice of orbitals often changes a share by 10 to 60% of itself, and typically moves a centre by 0.1 eV, or by 0.3 for an early metal's d and 0.7 for a metal's p."}, "notes": ["Our DFT code projects the states on free atoms' orbitals, made orthogonal by Löwdin's method, and our own script averages over energy, so counts and shares are approximate.", "A shell's centre is the mean energy of the middle 80% of its filled states, over all its element's atoms, and its marks are the means around their 10% and 90% points. Its count includes its share of the bonds, so a formally empty shell has one too.", "Energies are from the Fermi level, and states are counted down to −17 eV. A shell may have gaps between its marks, so its centre is a mean and needn't be a level. Weight in a distant band can pull a mark far out, and the centre too.", "Densities of states are of both spins, and are converged to about 5%, except beside narrow peaks and in dips. Those at the Fermi level are averaged over about 0.1 eV, so beside a steep edge they take in its tail.", "The rest of the states lies in shells that aren't named, such as most elements' outer s, or in no orbital, as between the atoms. Most metals' empty p shells aren't projected on, so their neighbours' counts and shares take in part of that weight.", "The d shell of Y is wide enough to take in part of the neighbours' states, so its weight in the filled states and at the Fermi level can be too high.", "These states are calculated without spin–orbit coupling, which would split Se 4p."], "values": {"filled_shells": {"Y 4d": {"electrons_per_atom": 2.1, "centre_eV": null, "lower_mark_eV": null, "upper_mark_eV": -0.3}, "Ge 4s": {"electrons_per_atom": 1.3, "centre_eV": -8.64, "lower_mark_eV": -8.7, "upper_mark_eV": -7.0}, "Ge 4p": {"electrons_per_atom": 3.2, "centre_eV": -2.14, "lower_mark_eV": -3.5, "upper_mark_eV": -1.6}, "Se 4p": {"electrons_per_atom": 4.6, "centre_eV": -4.84, "lower_mark_eV": -6.0, "upper_mark_eV": -3.9}, "S 3p": {"electrons_per_atom": 4.6, "centre_eV": -5.45, "lower_mark_eV": -6.3, "upper_mark_eV": -4.4}}, "states_at_the_fermi_level_per_eV_per_atom": 0.37, "mean_states_per_eV_per_atom_in_ranges_from_the_fermi_level": {"−1.5 to 0 eV": 0.35, "−0.3 to 0 eV": 0.39, "0 to 0.3 eV": 0.39, "0 to 1.5 eV": 0.55}, "shares_at_the_fermi_level_percent": {"Y 4d": 84, "Se 4p": 3, "S 3p": 3, "Ge 4p": 1, "the rest": 9}, "states_at_the_fermi_level_per_eV_per_atom_of_its_element": {"Y 4d": 0.58, "Ge 4s": 0.002, "Ge 4p": 0.058, "Se 4p": 0.061, "S 3p": 0.047}}, "structure": {"cell": {"a": 7.961, "c": 19.763}, "sites": [["Y", "6c", 0, 0, 0.2575], ["Y", "18h", 0.1642, 0.8358, 0.5878], ["Ge", "3a", 0, 0, 0], ["Se", "9d", 0.5, 0, 0.5], ["S", "9e", 0.5, 0, 0]], "relaxed_in": "r²SCAN", "starting_structure": "a calculated one from the Alexandria database"}, "ground_state": {"method": "r²SCAN", "program": "our DFT code", "energy_above_hull_meV_per_atom": 16, "magnetic_order": "none"}, "notes_on_the_results": {"notes": ["Part of Y 4d lies far down, among the s bands, which pull its lower mark down to −9.7 eV, and can pull its centre too, which comes out at −3.22 eV, so neither is given as a value.", "Within 1.5 eV of the Fermi level the density of states, per eV and atom and averaged over about 0.1 eV, is highest (0.78) at the upper end of that range. Within 1.5 eV of the Fermi level it is lowest (0.065) at the lower end of that range."]}, "run_times": {"this_property": ["Our DFT code, r²SCAN single point with density of states (15 atoms, 6×6×6 k-mesh, 10×10×10 k-mesh for the density of states): 35 s on 16 vCPUs (AMD EPYC)."]}}